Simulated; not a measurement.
{"formula": "V2PtN", "space_group": "Cmcm", "property": "plasma frequency and Fermi velocity", "method": {"name": "r²SCAN", "program": "The DFT code and BoltzTraP2 26.3.1", "known_error": "In our tests on 28 metals, its plasma frequencies missed the measured ones by 13% in the median and were mostly too high, most of all in the magnets Fe and FeSn, at 1.7 and 2.6 times the measured."}, "notes": ["BoltzTraP2 interpolated the bands from 4916 irreducible k-points. The sums over the Fermi surface are at 300 K, without spin–orbit coupling. The plasma frequency is Drude's, unscreened. All electrons are taken to have one mean free path λ, which isn't calculated. Correlations that make electrons heavier are left out.", "These are the figures of the magnetic order that is given, and can change much with that order."], "caution": "The crystal's structure or ground state is in some doubt; see the notes after the results.", "structure": {"cell": {"a": 2.777, "b": 16.115, "c": 4.12}, "sites": [["V", "4c", 0, 0.1128, 0.25], ["V", "4c", 0, 0.2879, 0.25], ["Pt", "4c", 0, 0.4491, 0.25], ["N", "4c", 0, 0.7011, 0.25]], "relaxed_in": "r²SCAN", "starting_structure": "a calculated one from the Alexandria database"}, "values": {"plasma_frequency_eV": 3.09, "rms_fermi_velocity_1e5_m_per_s": 2.56, "resistivity_times_mean_free_path_1e-16_ohm_m2": 14.5, "lowest_plasma_frequency_eV": 1.79, "highest_plasma_frequency_eV": 3.64, "resistivity_times_mean_free_path_along_best_axis_1e-16_ohm_m2": 11.0, "resistivity_times_mean_free_path_along_worst_axis_1e-16_ohm_m2": 37.0}, "ground_state": {"method": "r²SCAN", "program": "dft", "energy_above_hull_meV_per_atom": 74, "magnetic_order": "antiferromagnetic", "kind_of_order_is_decided_in_this_method": false}, "notes_on_the_results": {"notes": ["The plasma frequency is 3.64 eV along c, 3.50 along a and 1.79 along b, with a root mean square of 3.09. On their own k-mesh, these sums have 0.64 states per eV and atom at the Fermi level.", "The resistivity times λ is 11.0 × 10⁻¹⁶ Ω m² along c, 11.3 along a and 37.0 along b, with a harmonic mean of 14.5.", "The remaining notes are on the crystal's structure and ground state.", "The magnetic order is undecided, since the lowest states are too close to rank with confidence. DFT often gives a metal weak moments that the real one lacks, so this one's may not be real."]}, "run_times": {"this_property": ["r²SCAN single point with band energies, 17 runs (16 atoms, 480 k-points, spin-polarised): from 32 s (bands at 226 k-points) to 3.7 min (bands at 547 k-points) on 16 vCPUs, summing to 28 min.", "BoltzTraP2, band interpolation and Boltzmann transport, 3 runs (16 atoms): from 5 s (18 bands, 226 irreducible k-points) to 19 s (20 bands, 1,702 irreducible k-points) on 4 vCPUs (AMD EPYC), summing to 29 s.", "BoltzTraP2, band interpolation and Boltzmann transport (16 atoms, 20 bands, 4,916 irreducible k-points): 92 s on 32 vCPUs (AMD EPYC).", "Together these used 8.4 vCPU-hours."]}}